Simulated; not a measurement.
{"formula": "C10H12N2O2", "space_group": "P-1", "property": "effective masses", "method": {"name": "r²SCAN+rVV10 without spin–orbit coupling or phonons, as the bare bands' conductivity masses, averaged over each edge's carriers at 300 K", "program": "The DFT code and BoltzTraP2 26.3.1"}, "notes": ["A carrier's mass is the harmonic mean over directions.", "The distance to the next band is the least at one k-point, among the states within 0.1 eV of the edge.", "Coordinates of k are in the reciprocal axes of the conventional cell.", "The remaining notes are on the crystal's structure and ground state.", "In a crystal of molecules, the gap in r²SCAN+rVV10 was typically 35 to 45% narrower than by G₀W₀ in our tests."], "structure": {"cell": {"a": 5.254, "b": 7.996, "c": 11.089, "alpha": 78.23, "beta": 77.26, "gamma": 90.31}, "sites": [["C", "2i", 0.0307, 0.2768, 0.3428], ["C", "2i", 0.1342, 0.7071, 0.2845], ["C", "2i", 0.2586, 0.1973, 0.2831], ["C", "2i", 0.2724, 0.3728, 0.9498], ["C", "2i", 0.3063, 0.6331, 0.3707], ["C", "2i", 0.2972, 0.9495, 0.8344], ["C", "2i", 0.3408, 0.2314, 0.1499], ["C", "2i", 0.3774, 0.9864, 0.7032], ["C", "2i", 0.4019, 0.0865, 0.354], ["C", "2i", 0.4378, 0.8426, 0.9081], ["H", "2i", 0.072, 0.3247, 0.6718], ["H", "2i", 0.0941, 0.6583, 0.7167], ["H", "2i", 0.1884, 0.6573, 0.1986], ["H", "2i", 0.1311, 0.4579, 0.9157], ["H", "2i", 0.1219, 1.0032, 0.8803], ["H", "2i", 0.1629, 0.8466, 0.2616], ["H", "2i", 0.2691, 0.2546, 0.9152], ["H", "2i", 0.2692, 0.072, 0.6466], ["H", "2i", 0.3476, 0.5864, 0.5541], ["H", "2i", 0.3323, 0.0572, 0.4557], ["H", "2i", 0.374, 0.8167, 1.01], ["H", "2i", 0.467, 0.4356, 0.9151], ["O", "2i", 0.1976, 0.3403, 0.0848], ["O", "2i", 0.5057, 0.5584, 0.3342], ["N", "2i", 0.0203, 0.7277, 0.5374], ["N", "2i", 0.2398, 0.6496, 0.4927]], "relaxed_in": "r²SCAN+rVV10", "starting_structure": "a measured one from the Crystallography Open Database"}, "values": {"electron_mass_mₑ": 6.6, "electron_masses_by_direction_mₑ": {"at 19° from [1−10]": 3.4, "at 8° from [101]": 11, "at 32° from [11−1]": 16}, "electron_density_of_states_mass_mₑ": 8.8, "effective_density_of_conduction_states_at_300_K_per_cm3": 6.5e+20, "conduction_bottom_at": "zone-boundary point k = (0.5, 0.5, 0.5)", "distance_to_the_next_conduction_band_eV": 0.04, "hole_mass_mₑ": 3.7, "hole_masses_by_direction_mₑ": {"at 15° from [1−1−1]": 1.5, "at 24° from [110]": 10, "at 25° from a": 18}, "hole_density_of_states_mass_mₑ": 5.4, "effective_density_of_valence_states_at_300_K_per_cm3": 3.1e+20, "valence_top_at": "Γ", "distance_to_the_next_valence_band_eV": 0.05}, "ground_state": {"method": "r²SCAN+rVV10", "program": "dft", "energy_above_hull_meV_per_atom": 220, "magnetic_order": "none"}, "notes_on_the_results": {"notes": ["The remaining notes are on the crystal's structure and ground state.", "Its volume ends 9% smaller than in the measured structure from which it began. The calculation leaves out thermal and zero-point expansion."], "on_the_method": {"known_error": "We have no test on crystals of molecules or on bands as narrow as its electrons' and holes', whose masses depend strongly on the functional, and whose real carriers often hop as small polarons."}}, "run_times": {"this_property": ["r²SCAN+rVV10 single point with band energies, 6 runs (52 atoms, 24 k-points): from 8 s (bands at 1 k-point) to 33 s (bands at 320 k-points) on 16 vCPUs (AMD EPYC), summing to 2.3 min.", "BoltzTraP2, band interpolation and Boltzmann transport (52 atoms, 4 bands, 588 irreducible k-points): 6 s on 4 vCPUs (AMD EPYC).", "Together these used 37 vCPU-minutes."]}}